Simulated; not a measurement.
{"formula": "MnSn3Br8", "space_group": "R-3m", "property": "altermagnetism and spin splitting", "method": {"name": "r²SCAN+U+rVV10 (U = 1.7 eV on Mn)", "program": "dft", "known_error": "Its classing of a given order agreed with a second analysis for all 137 antiferromagnets in our tests, so it is as sure as the calculated order and structure."}, "notes": ["The values leave out spin–orbit coupling.", "The remaining notes are on the crystal's structure and ground state.", "In our tests on five chlorides and bromides, the gap in r²SCAN with a U was up to 1.5 eV too narrow.", "r²SCAN+U+rVV10 can choose the wrong magnetic order, or give one to a crystal that really has none."], "values": {"is_altermagnet": false, "largest_spin_moment_within_a_sphere_μB": 4.58}, "structure": {"cell": {"a": 8.438, "c": 18.927}, "sites": [["Mn", "3a", 0, 0, 0], ["Sn", "9e", 0.5, 0, 0], ["Br", "6c", 0, 0, 0.2441], ["Br", "18h", 0.1525, 0.8475, 0.0831]], "relaxed_in": "r²SCAN+U+rVV10 (U = 1.7 eV on Mn)", "starting_structure": "a calculated one from the Alexandria database"}, "ground_state": {"method": "r²SCAN+U+rVV10", "program": "dft", "energy_above_hull_meV_per_atom": 49, "magnetic_order": "antiferromagnetic"}, "notes_on_the_results": {"notes": ["In the calculated order, spins are opposed in 2/3 of the Mn–Mn pairs at 7.97 Å and in 2/3 at 8.44 Å. The real crystal's pattern can be another.", "It isn't an altermagnet, since a translation takes one spin's atoms to the other's, which makes the two spins' bands the same at every k-point. None of the orders that were searched is one.", "The remaining notes are on the crystal's structure and ground state.", "The spins lie 8.0 Å or more apart and hardly couple, so they would be paramagnetic at all but the lowest temperatures."]}}